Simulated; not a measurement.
{"material": "amorphous Hf₀.₇Ca₀.₃O₁.₇ on GaN", "family": "amorphous insulators on GaN and silicon carbide", "design": {"channel": "GaN", "host": "Hf", "guest": "Ca", "share": 0.3, "nitrogen": 0}, "what": "one periodic stack of amorphous Hf₀.₇Ca₀.₃O₁.₇ and GaN(0001), with two interfaces", "formula": "Ca12Ga120Hf28H18N120O77", "method": "Quenched from the melt with the learned potential PET-MAD, and partly relaxed in r²SCAN with the channel's inner planes held. The barriers use this stack's line-up, HSE06 edges for the channel, and dielectric-dependent PBE0 edges for the vibrating glass. The channel is two mirrored halves, whose backs are capped with hydrogen and face each other across a gap.", "check_against_measurements": {"summary": "Barriers for holes were compared with 18 photoemission values from three groups, mostly of simple oxides on GaN. A change of insulator within one group's values was 0.63 eV off, against 1.03 eV for predicting no change, but among the metal oxides alone it was hardly better than predicting no change. Barriers for electrons failed the same check (1.6 eV off, no better than no change), and oxynitrides, the interface's own dipole and the other properties are unchecked.", "properties": {"barrier for holes": {"bar": "missed, with an error in a change of 0.63 eV, where 0.5 was allowed and predicting no change gives 1.03", "least_change_taken_as_resolved": "0.65 eV"}}, "failed": {"barrier for electrons": "an error in a change of 1.63 eV, against a bar of 0.50 and 1.60 for predicting no change"}}, "known_limit": "Against 12 measured cases on GaN and SiC, ten of this method's conduction edges were within about 0.8 eV, as often high as low. MgO's was about 3 eV too low, and that of an oxide of Al and Ti 1.5 eV too high. So a change in the barrier for electrons between insulators was no better than predicting none.", "caveats": ["By our own rule, a cell is partly crystallised if its cations' strongest Bragg peak is over half a perfect crystal's. Glassy ones have 0.15 to 0.4 of it, and some lie between.", "The hybrid's gaps of these glasses can miss those of real films by about 2 eV either way. Silica's is 9.9 eV against a measured 8.9 (Afanas'ev and Stesmans, 2000), and MgO's barriers on GaN are 2.3 eV for holes and 0.1 for electrons, against a measured 1.2 and 2.8 (Supardan and colleagues, 2019)."], "against_photoemission": "This very pair wasn't compared. In the check's HfO₂ on GaN, the barrier for holes is 0.31 eV above the median of 2 series of measurements (whose values span 1.3 eV). This design may miss by another amount.", "quench_ps": 13.8, "partly_crystallised": false, "strongest_bragg_peak_of_the_cations": 0.276, "barriers_ev": {"electrons": 2.011, "holes": 1.15}, "r2scan_gap_at_one_k_point_ev": 2.33, "largest_force_left_ev_angstrom": 0.092, "structure_from_learned_potential": {"lattice_angstrom": [[9.567, 5.524, 0.0], [-9.567, 5.524, 0.0], [0.0, 0.0, 47.226]], "sites_fractional": [["Ga", 0.9986, 0.4985, 0.5966], ["Ga", 0.1702, 0.8332, 0.5946], ["Ga", 0.9969, 0.9972, 0.5945], ["Ga", 0.1622, 0.3299, 0.587], ["Ga", 0.3345, 0.6679, 0.5931], ["Ga", 0.3405, 0.1648, 0.5914], ["Ga", 0.4959, 0.4926, 0.5936], ["Ga", 0.661, 0.8278, 0.597], ["Ga", 0.5197, 0.0083, 0.5924], ["Ga", 0.6678, 0.3395, 0.5944], ["Ga", 0.8337, 0.6669, 0.5978], ["Ga", 0.8086, 0.1509, 0.5944], ["N", 0.1658, 0.6645, 0.581], ["N", 0.3414, 0.9969, 0.5804], ["N", 0.1674, 0.1636, 0.5808], ["N", 0.3301, 0.4972, 0.5797], ["N", 0.5017, 0.8325, 0.58], ["N", 0.5005, 0.3332, 0.5791], ["N", 0.6641, 0.6626, 0.5817], ["N", 0.8297, 0.9945, 0.5818], ["N", 0.6681, 0.1808, 0.5772], ["N", 0.836, 0.5039, 0.5814], ["N", 0.0015, 0.8334, 0.5814], ["N", 0.9893, 0.3225, 0.5825], ["Ga", 0.1662, 0.6664, 0.5396], ["Ga", 0.3345, 0.9983, 0.539], ["Ga", 0.1664, 0.1645, 0.5383], ["Ga", 0.335, 0.5013, 0.5381], ["Ga", 0.5011, 0.8334, 0.539], ["Ga", 0.5014, 0.334, 0.5385], ["Ga", 0.6677, 0.6669, 0.5402], ["Ga", 0.8323, 0.9987, 0.5398], ["Ga", 0.6665, 0.1688, 0.5375], ["Ga", 0.8334, 0.5009, 0.5402], ["Ga", 0.9995, 0.832, 0.5399], ["Ga", 0.9959, 0.3324, 0.5393], ["N", 0.0, 0.5, 0.5256], ["N", 0.1667, 0.8333, 0.5256], ["N", 0.0, 0.0, 0.5256], ["N", 0.1667, 0.3333, 0.5256], ["N", 0.3333, 0.6667, 0.5256], ["N", 0.3333, 0.1667, 0.5256], ["N", 0.5, 0.5, 0.5256], ["N", 0.6667, 0.8333, 0.5256], ["N", 0.5, 0.0, 0.5256], ["N", 0.6667, 0.3333, 0.5256], ["N", 0.8333, 0.6667, 0.5256], ["N", 0.8333, 0.1667, 0.5256], ["Ga", 0.0, 0.5, 0.4841], ["Ga", 0.1667, 0.8333, 0.4841], ["Ga", 0.0, 0.0, 0.4841], ["Ga", 0.1667, 0.3333, 0.4841], ["Ga", 0.3333, 0.6667, 0.4841], ["Ga", 0.3333, 0.1667, 0.4841], ["Ga", 0.5, 0.5, 0.4841], ["Ga", 0.6667, 0.8333, 0.4841], ["Ga", 0.5, 0.0, 0.4841], ["Ga", 0.6667, 0.3333, 0.4841], ["Ga", 0.8333, 0.6667, 0.4841], ["Ga", 0.8333, 0.1667, 0.4841], ["N", 0.1667, 0.6667, 0.4706], ["N", 0.3333, 1.0, 0.4706], ["N", 0.1667, 0.1667, 0.4706], ["N", 0.3333, 0.5, 0.4706], ["N", 0.5, 0.8333, 0.4706], ["N", 0.5, 0.3333, 0.4706], ["N", 0.6667, 0.6667, 0.4706], ["N", 0.8333, 1.0, 0.4706], ["N", 0.6667, 0.1667, 0.4706], ["N", 0.8333, 0.5, 0.4706], ["N", 0.0, 0.8333, 0.4706], ["N", 1.0, 0.3333, 0.4706], ["Ga", 0.1667, 0.6667, 0.4291], ["Ga", 0.3333, 1.0, 0.4291], ["Ga", 0.1667, 0.1667, 0.4291], ["Ga", 0.3333, 0.5, 0.4291], ["Ga", 0.5, 0.8333, 0.4291], ["Ga", 0.5, 0.3333, 0.4291], ["Ga", 0.6667, 0.6667, 0.4291], ["Ga", 0.8333, 1.0, 0.4291], ["Ga", 0.6667, 0.1667, 0.4291], ["Ga", 0.8333, 0.5, 0.4291], ["Ga", 0.0, 0.8333, 0.4291], ["Ga", 1.0, 0.3333, 0.4291], ["N", 0.0, 0.5, 0.4156], ["N", 0.1667, 0.8333, 0.4156], ["N", 0.0, 0.0, 0.4156], ["N", 0.1667, 0.3333, 0.4156], ["N", 0.3333, 0.6667, 0.4156], ["N", 0.3333, 0.1667, 0.4156], ["N", 0.5, 0.5, 0.4156], ["N", 0.6667, 0.8333, 0.4156], ["N", 0.5, 0.0, 0.4156], ["N", 0.6667, 0.3333, 0.4156], ["N", 0.8333, 0.6667, 0.4156], ["N", 0.8333, 0.1667, 0.4156], ["Ga", 0.0, 0.5, 0.3741], ["Ga", 0.1667, 0.8333, 0.3741], ["Ga", 0.0, 0.0, 0.3741], ["Ga", 0.1667, 0.3333, 0.3741], ["Ga", 0.3333, 0.6667, 0.3741], ["Ga", 0.3333, 0.1667, 0.3741], ["Ga", 0.5, 0.5, 0.3741], ["Ga", 0.6667, 0.8333, 0.3741], ["Ga", 0.5, 0.0, 0.3741], ["Ga", 0.6667, 0.3333, 0.3741], ["Ga", 0.8333, 0.6667, 0.3741], ["Ga", 0.8333, 0.1667, 0.3741], ["N", 0.1667, 0.6667, 0.3606], ["N", 0.3333, 1.0, 0.3606], ["N", 0.1667, 0.1667, 0.3606], ["N", 0.3333, 0.5, 0.3606], ["N", 0.5, 0.8333, 0.3606], ["N", 0.5, 0.3333, 0.3606], ["N", 0.6667, 0.6667, 0.3606], ["N", 0.8333, 1.0, 0.3606], ["N", 0.6667, 0.1667, 0.3606], ["N", 0.8333, 0.5, 0.3606], ["N", 0.0, 0.8333, 0.3606], ["N", 1.0, 0.3333, 0.3606], ["H", 0.3333, 1.0, 0.339], ["H", 0.1667, 0.1667, 0.339], ["H", 0.3333, 0.5, 0.339], ["H", 0.5, 0.8333, 0.339], ["H", 0.6667, 0.6667, 0.339], ["H", 0.6667, 0.1667, 0.339], ["H", 0.8333, 0.5, 0.339], ["H", 0.0, 0.8333, 0.339], ["H", 1.0, 0.3333, 0.339], ["Ga", 0.9977, 0.4965, 0.9984], ["Ga", 0.1603, 0.83, 0.9991], ["Ga", 0.9984, 0.9997, 0.0003], ["Ga", 0.1671, 0.3317, 0.9993], ["Ga", 0.3303, 0.6631, 0.9996], ["Ga", 0.3243, 0.1578, 0.9994], ["Ga", 0.4963, 0.4935, 0.9984], ["Ga", 0.6668, 0.8328, 0.0031], ["Ga", 0.4982, 0.9972, 0.001], ["Ga", 0.6658, 0.3268, 0.9982], ["Ga", 0.8332, 0.6635, 0.0011], ["Ga", 0.8329, 0.1662, 0.0025], ["N", 0.1621, 0.6638, 0.0129], ["N", 0.328, 0.9945, 0.0137], ["N", 0.1634, 0.1654, 0.0139], ["N", 0.3351, 0.4992, 0.0132], ["N", 0.4973, 0.8285, 0.014], ["N", 0.4969, 0.327, 0.0116], ["N", 0.6637, 0.6607, 0.0132], ["N", 0.8335, 0.9996, 0.015], ["N", 0.6643, 0.1635, 0.0143], ["N", 0.831, 0.4951, 0.0128], ["N", 0.997, 0.8322, 0.0136], ["N", 0.001, 0.3341, 0.0136], ["Ga", 0.1658, 0.6662, 0.0544], ["Ga", 0.3323, 0.9992, 0.0548], ["Ga", 0.1666, 0.1669, 0.0549], ["Ga", 0.334, 0.5001, 0.0546], ["Ga", 0.4989, 0.8325, 0.0552], ["Ga", 0.4998, 0.3325, 0.0539], ["Ga", 0.6658, 0.6649, 0.0549], ["Ga", 0.8341, 0.0004, 0.0557], ["Ga", 0.6661, 0.1667, 0.0552], ["Ga", 0.8334, 0.4989, 0.0545], ["Ga", 0.0003, 0.8337, 0.055], ["Ga", 0.0011, 0.3343, 0.0549], ["N", 0.0, 0.5, 0.0685], ["N", 0.1667, 0.8333, 0.0685], ["N", 0.0, 0.0, 0.0685], ["N", 0.1667, 0.3333, 0.0685], ["N", 0.3333, 0.6667, 0.0685], ["N", 0.3333, 0.1667, 0.0685], ["N", 0.5, 0.5, 0.0685], ["N", 0.6667, 0.8333, 0.0685], ["N", 0.5, 0.0, 0.0685], ["N", 0.6667, 0.3333, 0.0685], ["N", 0.8333, 0.6667, 0.0685], ["N", 0.8333, 0.1667, 0.0685], ["Ga", 0.0, 0.5, 0.11], ["Ga", 0.1667, 0.8333, 0.11], ["Ga", 0.0, 0.0, 0.11], ["Ga", 0.1667, 0.3333, 0.11], ["Ga", 0.3333, 0.6667, 0.11], ["Ga", 0.3333, 0.1667, 0.11], ["Ga", 0.5, 0.5, 0.11], ["Ga", 0.6667, 0.8333, 0.11], ["Ga", 0.5, 0.0, 0.11], ["Ga", 0.6667, 0.3333, 0.11], ["Ga", 0.8333, 0.6667, 0.11], ["Ga", 0.8333, 0.1667, 0.11], ["N", 0.1667, 0.6667, 0.1235], ["N", 0.3333, 1.0, 0.1235], ["N", 0.1667, 0.1667, 0.1235], ["N", 0.3333, 0.5, 0.1235], ["N", 0.5, 0.8333, 0.1235], ["N", 0.5, 0.3333, 0.1235], ["N", 0.6667, 0.6667, 0.1235], ["N", 0.8333, 1.0, 0.1235], ["N", 0.6667, 0.1667, 0.1235], ["N", 0.8333, 0.5, 0.1235], ["N", 0.0, 0.8333, 0.1235], ["N", 1.0, 0.3333, 0.1235], ["Ga", 0.1667, 0.6667, 0.165], ["Ga", 0.3333, 1.0, 0.165], ["Ga", 0.1667, 0.1667, 0.165], ["Ga", 0.3333, 0.5, 0.165], ["Ga", 0.5, 0.8333, 0.165], ["Ga", 0.5, 0.3333, 0.165], ["Ga", 0.6667, 0.6667, 0.165], ["Ga", 0.8333, 1.0, 0.165], ["Ga", 0.6667, 0.1667, 0.165], ["Ga", 0.8333, 0.5, 0.165], ["Ga", 0.0, 0.8333, 0.165], ["Ga", 1.0, 0.3333, 0.165], ["N", 0.0, 0.5, 0.1785], ["N", 0.1667, 0.8333, 0.1785], ["N", 0.0, 0.0, 0.1785], ["N", 0.1667, 0.3333, 0.1785], ["N", 0.3333, 0.6667, 0.1785], ["N", 0.3333, 0.1667, 0.1785], ["N", 0.5, 0.5, 0.1785], ["N", 0.6667, 0.8333, 0.1785], ["N", 0.5, 0.0, 0.1785], ["N", 0.6667, 0.3333, 0.1785], ["N", 0.8333, 0.6667, 0.1785], ["N", 0.8333, 0.1667, 0.1785], ["Ga", 0.0, 0.5, 0.22], ["Ga", 0.1667, 0.8333, 0.22], ["Ga", 0.0, 0.0, 0.22], ["Ga", 0.1667, 0.3333, 0.22], ["Ga", 0.3333, 0.6667, 0.22], ["Ga", 0.3333, 0.1667, 0.22], ["Ga", 0.5, 0.5, 0.22], ["Ga", 0.6667, 0.8333, 0.22], ["Ga", 0.5, 0.0, 0.22], ["Ga", 0.6667, 0.3333, 0.22], ["Ga", 0.8333, 0.6667, 0.22], ["Ga", 0.8333, 0.1667, 0.22], ["N", 0.1667, 0.6667, 0.2335], ["N", 0.3333, 1.0, 0.2335], ["N", 0.1667, 0.1667, 0.2335], ["N", 0.3333, 0.5, 0.2335], ["N", 0.5, 0.8333, 0.2335], ["N", 0.5, 0.3333, 0.2335], ["N", 0.6667, 0.6667, 0.2335], ["N", 0.8333, 1.0, 0.2335], ["N", 0.6667, 0.1667, 0.2335], ["N", 0.8333, 0.5, 0.2335], ["N", 0.0, 0.8333, 0.2335], ["N", 1.0, 0.3333, 0.2335], ["H", 0.3333, 1.0, 0.2551], ["H", 0.1667, 0.1667, 0.2551], ["H", 0.3333, 0.5, 0.2551], ["H", 0.5, 0.8333, 0.2551], ["H", 0.6667, 0.6667, 0.2551], ["H", 0.6667, 0.1667, 0.2551], ["H", 0.8333, 0.5, 0.2551], ["H", 0.0, 0.8333, 0.2551], ["H", 1.0, 0.3333, 0.2551], ["O", 0.4319, 0.8241, 0.908], ["O", 0.0007, 0.3239, 0.9158], ["O", 0.3594, 0.848, 0.6862], ["Hf", 0.4278, 0.755, 0.7125], ["Ca", 0.3267, 0.3629, 0.876], ["Hf", 0.8598, 0.8318, 0.886], ["O", 0.4629, 0.7662, 0.8573], ["O", 0.126, 0.31, 0.7386], ["Hf", 0.4193, 0.0438, 0.7739], ["O", 0.1915, 0.8732, 0.7408], ["O", 0.1391, 0.5718, 0.848], ["O", 0.1498, 0.3063, 0.8451], ["Ca", 0.1886, 0.6643, 0.6597], ["Ca", 0.6672, 0.2619, 0.8383], ["O", 0.5057, 0.0834, 0.8114], ["O", 0.5489, 0.0416, 0.862], ["O", 0.6517, 0.3438, 0.6336], ["Hf", 0.0095, 0.7502, 0.7173], ["O", 0.5417, 0.2572, 0.8891], ["O", 0.2851, 0.5213, 0.8992], ["O", 0.8513, 0.4643, 0.9104], ["O", 0.6975, 0.8319, 0.9125], ["O", 0.187, 0.856, 0.6337], ["O", 0.7822, 0.9542, 0.863], ["Hf", 0.8119, 0.46, 0.7653], ["O", 0.5751, 0.8687, 0.8022], ["O", 0.8822, 0.7779, 0.8481], ["Ca", 0.9489, 0.1914, 0.8765], ["Ca", 0.3281, 0.0244, 0.7075], ["Ca", 0.8256, 0.8229, 0.6641], ["O", 0.4576, 0.4507, 0.6324], ["O", 0.0095, 0.0076, 0.6343], ["O", 0.5561, 0.1793, 0.6836], ["Hf", 0.9595, 0.6457, 0.9287], ["O", 0.3038, 0.662, 0.9607], ["O", 0.187, 0.3586, 0.9614], ["Hf", 0.6108, 0.9278, 0.8855], ["Hf", 0.614, 0.6049, 0.7205], ["Ca", 0.5729, 0.9821, 0.6645], ["O", 0.0585, 0.0101, 0.8156], ["O", 0.6754, 0.3099, 0.9593], ["O", 0.9937, 0.0057, 0.9608], ["Hf", 0.0615, 0.4038, 0.8224], ["Hf", 0.206, 0.7182, 0.7652], ["Ca", 0.2662, 0.3534, 0.7012], ["O", 0.881, 0.2888, 0.8405], ["O", 0.2648, 0.1786, 0.9032], ["O", 0.5327, 0.4698, 0.685], ["O", 0.8338, 0.6644, 0.9611], ["O", 0.6985, 0.842, 0.9641], ["O", 0.8151, 0.7123, 0.7084], ["O", 0.141, 0.8221, 0.9591], ["O", 0.3497, 0.1546, 0.6302], ["Hf", 0.4897, 0.2991, 0.6591], ["Hf", 0.1706, 0.0096, 0.6521], ["O", 0.4814, 0.9777, 0.963], ["O", 0.6722, 0.5383, 0.7552], ["Hf", 0.6737, 0.6712, 0.942], ["O", 0.589, 0.7402, 0.6892], ["O", 0.6502, 0.3675, 0.7938], ["O", 0.0858, 0.9098, 0.6883], ["O", 0.1031, 0.2848, 0.7913], ["Hf", 0.4388, 0.895, 0.8289], ["Hf", 0.1661, 0.4813, 0.9353], ["O", 0.3262, 0.5718, 0.6848], ["Hf", 0.2123, 0.198, 0.8147], ["Hf", 0.2707, 0.6791, 0.8789], ["Hf", 0.9386, 0.2175, 0.7584], ["Ca", 0.8476, 0.5034, 0.6602], ["O", 0.9911, 0.6445, 0.7593], ["O", 0.8352, 0.0161, 0.7712], ["O", 0.3561, 0.6641, 0.6313], ["O", 0.0224, 0.6228, 0.6931], ["Hf", 0.2614, 0.4531, 0.7659], ["Hf", 0.6597, 0.1819, 0.7215], ["O", 0.2738, 0.8534, 0.799], ["O", 0.7645, 0.39, 0.7274], ["O", 0.025, 0.8324, 0.9075], ["O", 0.8396, 0.1663, 0.9633], ["Hf", 0.6292, 0.9214, 0.762], ["O", 0.4127, 0.8677, 0.753], ["O", 0.6424, 0.7894, 0.6355], ["O", 0.916, 0.3629, 0.7805], ["O", 0.6004, 0.9695, 0.7141], ["O", 0.9701, 0.0309, 0.9077], ["O", 0.8501, 0.2029, 0.7219], ["O", 0.7417, 0.1016, 0.911], ["O", 0.3245, 0.1827, 0.8469], ["Hf", 0.8334, 0.0134, 0.9393], ["O", 0.3087, 0.9854, 0.9157], ["O", 0.661, 0.0514, 0.622], ["O", 0.2938, 0.1375, 0.9611], ["O", 0.5663, 0.7327, 0.7434], ["O", 0.476, 0.1904, 0.7413], ["Ca", 0.0935, 0.835, 0.8312], ["O", 0.8368, 0.6717, 0.6362], ["Hf", 0.4782, 0.6173, 0.655], ["Hf", 0.3272, 0.8435, 0.9406], ["Ca", 0.4837, 0.2825, 0.9355], ["O", 0.1501, 0.6617, 0.9144], ["O", 0.6359, 0.1113, 0.7627], ["Hf", 0.8198, 0.3021, 0.933], ["O", 0.5181, 0.4987, 0.958], ["O", 0.3275, 0.1599, 0.7847], ["O", 0.4122, 0.4405, 0.7389], ["O", 0.007, 0.497, 0.6344], ["O", 0.9877, 0.4874, 0.9581], ["O", 0.2796, 0.87, 0.8584], ["O", 0.2675, 0.611, 0.739], ["Ca", 0.8224, 0.9114, 0.8182], ["Hf", 0.1493, 0.0242, 0.9308], ["O", 0.1954, 0.5614, 0.7913], ["Hf", 0.3761, 0.0888, 0.8783], ["Hf", 0.4909, 0.3573, 0.7697], ["O", 0.764, 0.6451, 0.9081], ["O", 0.3779, 0.4123, 0.7946], ["O", 0.2931, 0.1805, 0.6799]]}, "structure_after_r2scan": {"lattice_angstrom": [[9.567, 5.524, 0.0], [-9.567, 5.524, 0.0], [0.0, 0.0, 47.226]], "sites_fractional": [["Ga", 0.9994, 0.4996, 0.5969], ["Ga", 0.1703, 0.8349, 0.5948], ["Ga", 0.9975, 0.9985, 0.5944], ["Ga", 0.1634, 0.331, 0.5875], ["Ga", 0.3349, 0.6688, 0.5933], ["Ga", 0.3414, 0.1661, 0.5917], ["Ga", 0.4963, 0.4942, 0.5937], ["Ga", 0.6617, 0.8277, 0.5967], ["Ga", 0.5199, 0.0087, 0.5928], ["Ga", 0.668, 0.3403, 0.5948], ["Ga", 0.8343, 0.6676, 0.5978], ["Ga", 0.8089, 0.1517, 0.5946], ["N", 0.1663, 0.666, 0.5812], ["N", 0.342, 0.9983, 0.5807], ["N", 0.1682, 0.1646, 0.5807], ["N", 0.3307, 0.4985, 0.5797], ["N", 0.5025, 0.8336, 0.5801], ["N", 0.501, 0.3346, 0.5793], ["N", 0.6648, 0.6627, 0.5816], ["N", 0.8299, 0.9956, 0.5818], ["N", 0.6682, 0.181, 0.5774], ["N", 0.8366, 0.5042, 0.5816], ["N", 0.0018, 0.8347, 0.5814], ["N", 0.9903, 0.3236, 0.5827], ["Ga", 0.1661, 0.6667, 0.5398], ["Ga", 0.3347, 0.9986, 0.5393], ["Ga", 0.1666, 0.1646, 0.5385], ["Ga", 0.335, 0.5016, 0.5383], ["Ga", 0.5011, 0.8336, 0.5392], ["Ga", 0.5016, 0.3342, 0.5387], ["Ga", 0.6676, 0.6667, 0.5403], ["Ga", 0.8322, 0.9987, 0.5399], ["Ga", 0.6666, 0.1691, 0.5377], ["Ga", 0.8334, 0.501, 0.5404], ["Ga", 0.9994, 0.8321, 0.54], ["Ga", 0.9959, 0.3324, 0.5395], ["N", 0.0, 0.5, 0.5256], ["N", 0.1667, 0.8333, 0.5256], ["N", 0.0, 0.0, 0.5256], ["N", 0.1667, 0.3333, 0.5256], ["N", 0.3333, 0.6667, 0.5256], ["N", 0.3333, 0.1667, 0.5256], ["N", 0.5, 0.5, 0.5256], ["N", 0.6667, 0.8333, 0.5256], ["N", 0.5, 0.0, 0.5256], ["N", 0.6667, 0.3333, 0.5256], ["N", 0.8333, 0.6667, 0.5256], ["N", 0.8333, 0.1667, 0.5256], ["Ga", 0.0, 0.5, 0.4841], ["Ga", 0.1667, 0.8333, 0.4841], ["Ga", 0.0, 0.0, 0.4841], ["Ga", 0.1667, 0.3333, 0.4841], ["Ga", 0.3333, 0.6667, 0.4841], ["Ga", 0.3333, 0.1667, 0.4841], ["Ga", 0.5, 0.5, 0.4841], ["Ga", 0.6667, 0.8333, 0.4841], ["Ga", 0.5, 0.0, 0.4841], ["Ga", 0.6667, 0.3333, 0.4841], ["Ga", 0.8333, 0.6667, 0.4841], ["Ga", 0.8333, 0.1667, 0.4841], ["N", 0.1667, 0.6667, 0.4706], ["N", 0.3333, 1.0, 0.4706], ["N", 0.1667, 0.1667, 0.4706], ["N", 0.3333, 0.5, 0.4706], ["N", 0.5, 0.8333, 0.4706], ["N", 0.5, 0.3333, 0.4706], ["N", 0.6667, 0.6667, 0.4706], ["N", 0.8333, 1.0, 0.4706], ["N", 0.6667, 0.1667, 0.4706], ["N", 0.8333, 0.5, 0.4706], ["N", 0.0, 0.8333, 0.4706], ["N", 1.0, 0.3333, 0.4706], ["Ga", 0.1667, 0.6667, 0.4291], ["Ga", 0.3333, 1.0, 0.4291], ["Ga", 0.1667, 0.1667, 0.4291], ["Ga", 0.3333, 0.5, 0.4291], ["Ga", 0.5, 0.8333, 0.4291], ["Ga", 0.5, 0.3333, 0.4291], ["Ga", 0.6667, 0.6667, 0.4291], ["Ga", 0.8333, 1.0, 0.4291], ["Ga", 0.6667, 0.1667, 0.4291], ["Ga", 0.8333, 0.5, 0.4291], ["Ga", 0.0, 0.8333, 0.4291], ["Ga", 1.0, 0.3333, 0.4291], ["N", 0.0, 0.5, 0.4156], ["N", 0.1667, 0.8333, 0.4156], ["N", 0.0, 0.0, 0.4156], ["N", 0.1667, 0.3333, 0.4156], ["N", 0.3333, 0.6667, 0.4156], ["N", 0.3333, 0.1667, 0.4156], ["N", 0.5, 0.5, 0.4156], ["N", 0.6667, 0.8333, 0.4156], ["N", 0.5, 0.0, 0.4156], ["N", 0.6667, 0.3333, 0.4156], ["N", 0.8333, 0.6667, 0.4156], ["N", 0.8333, 0.1667, 0.4156], ["Ga", 0.0, 0.5, 0.3741], ["Ga", 0.1667, 0.8333, 0.3741], ["Ga", 0.0, 0.0, 0.3741], ["Ga", 0.1667, 0.3333, 0.3741], ["Ga", 0.3333, 0.6667, 0.3741], ["Ga", 0.3333, 0.1667, 0.3741], ["Ga", 0.5, 0.5, 0.3741], ["Ga", 0.6667, 0.8333, 0.3741], ["Ga", 0.5, 0.0, 0.3741], ["Ga", 0.6667, 0.3333, 0.3741], ["Ga", 0.8333, 0.6667, 0.3741], ["Ga", 0.8333, 0.1667, 0.3741], ["N", 0.1667, 0.6667, 0.3606], ["N", 0.3333, 1.0, 0.3606], ["N", 0.1667, 0.1667, 0.3606], ["N", 0.3333, 0.5, 0.3606], ["N", 0.5, 0.8333, 0.3606], ["N", 0.5, 0.3333, 0.3606], ["N", 0.6667, 0.6667, 0.3606], ["N", 0.8333, 1.0, 0.3606], ["N", 0.6667, 0.1667, 0.3606], ["N", 0.8333, 0.5, 0.3606], ["N", 0.0, 0.8333, 0.3606], ["N", 1.0, 0.3333, 0.3606], ["H", 0.3333, 1.0, 0.339], ["H", 0.1667, 0.1667, 0.339], ["H", 0.3333, 0.5, 0.339], ["H", 0.5, 0.8333, 0.339], ["H", 0.6667, 0.6667, 0.339], ["H", 0.6667, 0.1667, 0.339], ["H", 0.8333, 0.5, 0.339], ["H", 0.0, 0.8333, 0.339], ["H", 1.0, 0.3333, 0.339], ["Ga", 0.0003, 0.5003, 0.9987], ["Ga", 0.1629, 0.8337, 0.999], ["Ga", 0.0006, 0.0031, 0.0006], ["Ga", 0.1692, 0.3354, 0.9993], ["Ga", 0.3321, 0.6667, 0.9997], ["Ga", 0.3274, 0.1622, 0.9995], ["Ga", 0.4989, 0.4976, 0.9982], ["Ga", 0.6691, 0.8361, 0.0032], ["Ga", 0.5002, 0.0003, 0.0012], ["Ga", 0.6665, 0.3294, 0.998], ["Ga", 0.8355, 0.6666, 0.001], ["Ga", 0.8353, 0.1698, 0.0029], ["N", 0.1643, 0.6675, 0.0131], ["N", 0.3301, 0.9978, 0.0137], ["N", 0.1658, 0.1688, 0.014], ["N", 0.3376, 0.5028, 0.0131], ["N", 0.4995, 0.8315, 0.0141], ["N", 0.4993, 0.3311, 0.0118], ["N", 0.6662, 0.6641, 0.0133], ["N", 0.8357, 0.0029, 0.0151], ["N", 0.6663, 0.1669, 0.0143], ["N", 0.8325, 0.4978, 0.0127], ["N", 0.9992, 0.8352, 0.0136], ["N", 0.0037, 0.338, 0.0138], ["Ga", 0.166, 0.6668, 0.0544], ["Ga", 0.3323, 0.9996, 0.0548], ["Ga", 0.1668, 0.1674, 0.0549], ["Ga", 0.3343, 0.5006, 0.0544], ["Ga", 0.4991, 0.8328, 0.0552], ["Ga", 0.5001, 0.333, 0.0539], ["Ga", 0.6661, 0.6652, 0.0549], ["Ga", 0.8344, 0.0008, 0.0558], ["Ga", 0.6662, 0.167, 0.0552], ["Ga", 0.8333, 0.4989, 0.0544], ["Ga", 0.0005, 0.8339, 0.0549], ["Ga", 0.0016, 0.335, 0.0549], ["N", 0.0, 0.5, 0.0685], ["N", 0.1667, 0.8333, 0.0685], ["N", 0.0, 0.0, 0.0685], ["N", 0.1667, 0.3333, 0.0685], ["N", 0.3333, 0.6667, 0.0685], ["N", 0.3333, 0.1667, 0.0685], ["N", 0.5, 0.5, 0.0685], ["N", 0.6667, 0.8333, 0.0685], ["N", 0.5, 0.0, 0.0685], ["N", 0.6667, 0.3333, 0.0685], ["N", 0.8333, 0.6667, 0.0685], ["N", 0.8333, 0.1667, 0.0685], ["Ga", 0.0, 0.5, 0.11], ["Ga", 0.1667, 0.8333, 0.11], ["Ga", 0.0, 0.0, 0.11], ["Ga", 0.1667, 0.3333, 0.11], ["Ga", 0.3333, 0.6667, 0.11], ["Ga", 0.3333, 0.1667, 0.11], ["Ga", 0.5, 0.5, 0.11], ["Ga", 0.6667, 0.8333, 0.11], ["Ga", 0.5, 0.0, 0.11], ["Ga", 0.6667, 0.3333, 0.11], ["Ga", 0.8333, 0.6667, 0.11], ["Ga", 0.8333, 0.1667, 0.11], ["N", 0.1667, 0.6667, 0.1235], ["N", 0.3333, 1.0, 0.1235], ["N", 0.1667, 0.1667, 0.1235], ["N", 0.3333, 0.5, 0.1235], ["N", 0.5, 0.8333, 0.1235], ["N", 0.5, 0.3333, 0.1235], ["N", 0.6667, 0.6667, 0.1235], ["N", 0.8333, 1.0, 0.1235], ["N", 0.6667, 0.1667, 0.1235], ["N", 0.8333, 0.5, 0.1235], ["N", 0.0, 0.8333, 0.1235], ["N", 1.0, 0.3333, 0.1235], ["Ga", 0.1667, 0.6667, 0.165], ["Ga", 0.3333, 1.0, 0.165], ["Ga", 0.1667, 0.1667, 0.165], ["Ga", 0.3333, 0.5, 0.165], ["Ga", 0.5, 0.8333, 0.165], ["Ga", 0.5, 0.3333, 0.165], ["Ga", 0.6667, 0.6667, 0.165], ["Ga", 0.8333, 1.0, 0.165], ["Ga", 0.6667, 0.1667, 0.165], ["Ga", 0.8333, 0.5, 0.165], ["Ga", 0.0, 0.8333, 0.165], ["Ga", 1.0, 0.3333, 0.165], ["N", 0.0, 0.5, 0.1785], ["N", 0.1667, 0.8333, 0.1785], ["N", 0.0, 0.0, 0.1785], ["N", 0.1667, 0.3333, 0.1785], ["N", 0.3333, 0.6667, 0.1785], ["N", 0.3333, 0.1667, 0.1785], ["N", 0.5, 0.5, 0.1785], ["N", 0.6667, 0.8333, 0.1785], ["N", 0.5, 0.0, 0.1785], ["N", 0.6667, 0.3333, 0.1785], ["N", 0.8333, 0.6667, 0.1785], ["N", 0.8333, 0.1667, 0.1785], ["Ga", 0.0, 0.5, 0.22], ["Ga", 0.1667, 0.8333, 0.22], ["Ga", 0.0, 0.0, 0.22], ["Ga", 0.1667, 0.3333, 0.22], ["Ga", 0.3333, 0.6667, 0.22], ["Ga", 0.3333, 0.1667, 0.22], ["Ga", 0.5, 0.5, 0.22], ["Ga", 0.6667, 0.8333, 0.22], ["Ga", 0.5, 0.0, 0.22], ["Ga", 0.6667, 0.3333, 0.22], ["Ga", 0.8333, 0.6667, 0.22], ["Ga", 0.8333, 0.1667, 0.22], ["N", 0.1667, 0.6667, 0.2335], ["N", 0.3333, 1.0, 0.2335], ["N", 0.1667, 0.1667, 0.2335], ["N", 0.3333, 0.5, 0.2335], ["N", 0.5, 0.8333, 0.2335], ["N", 0.5, 0.3333, 0.2335], ["N", 0.6667, 0.6667, 0.2335], ["N", 0.8333, 1.0, 0.2335], ["N", 0.6667, 0.1667, 0.2335], ["N", 0.8333, 0.5, 0.2335], ["N", 0.0, 0.8333, 0.2335], ["N", 1.0, 0.3333, 0.2335], ["H", 0.3333, 1.0, 0.2551], ["H", 0.1667, 0.1667, 0.2551], ["H", 0.3333, 0.5, 0.2551], ["H", 0.5, 0.8333, 0.2551], ["H", 0.6667, 0.6667, 0.2551], ["H", 0.6667, 0.1667, 0.2551], ["H", 0.8333, 0.5, 0.2551], ["H", 0.0, 0.8333, 0.2551], ["H", 1.0, 0.3333, 0.2551], ["O", 0.4393, 0.8301, 0.9089], ["O", 0.0067, 0.336, 0.916], ["O", 0.3621, 0.8608, 0.6859], ["Hf", 0.4279, 0.7665, 0.7125], ["Ca", 0.3316, 0.3634, 0.8751], ["Hf", 0.869, 0.8474, 0.8862], ["O", 0.4737, 0.7807, 0.8576], ["O", 0.1253, 0.3251, 0.7381], ["Hf", 0.4296, 0.0613, 0.7758], ["O", 0.1877, 0.88, 0.7403], ["O", 0.1521, 0.5736, 0.849], ["O", 0.1495, 0.3089, 0.8445], ["Ca", 0.1906, 0.6727, 0.66], ["Ca", 0.6695, 0.2832, 0.8399], ["O", 0.5116, 0.0987, 0.8139], ["O", 0.549, 0.0548, 0.8647], ["O", 0.6517, 0.3482, 0.6336], ["Hf", 0.0075, 0.7559, 0.7174], ["O", 0.519, 0.2846, 0.8795], ["O", 0.2955, 0.5271, 0.8996], ["O", 0.851, 0.4711, 0.9113], ["O", 0.7041, 0.8433, 0.9128], ["O", 0.187, 0.8614, 0.6336], ["O", 0.7872, 0.9681, 0.8633], ["Hf", 0.8114, 0.4734, 0.766], ["O", 0.5774, 0.8844, 0.8021], ["O", 0.8973, 0.8021, 0.8483], ["Ca", 0.9527, 0.2041, 0.8767], ["Ca", 0.3279, 0.0346, 0.7086], ["Ca", 0.8285, 0.8273, 0.664], ["O", 0.4568, 0.4559, 0.6323], ["O", 0.0111, 0.0124, 0.6342], ["O", 0.5581, 0.1917, 0.684], ["Hf", 0.9659, 0.6555, 0.9284], ["O", 0.3077, 0.6697, 0.9609], ["O", 0.1892, 0.3647, 0.9616], ["Hf", 0.6167, 0.9395, 0.8862], ["Hf", 0.613, 0.6158, 0.7206], ["Ca", 0.5787, 0.9983, 0.6659], ["O", 0.0434, 0.0183, 0.8083], ["O", 0.6737, 0.3136, 0.959], ["O", 0.9978, 0.0125, 0.9612], ["Hf", 0.0627, 0.4125, 0.8225], ["Hf", 0.2074, 0.7336, 0.7657], ["Ca", 0.2647, 0.3621, 0.7012], ["O", 0.8844, 0.3047, 0.8416], ["O", 0.2672, 0.1883, 0.9043], ["O", 0.5303, 0.4801, 0.6848], ["O", 0.8391, 0.6708, 0.961], ["O", 0.7055, 0.8477, 0.9645], ["O", 0.8131, 0.7174, 0.708], ["O", 0.1463, 0.8299, 0.959], ["O", 0.3515, 0.1598, 0.6304], ["Hf", 0.4892, 0.3077, 0.6592], ["Hf", 0.1718, 0.0152, 0.6522], ["O", 0.4867, 0.9826, 0.9633], ["O", 0.6709, 0.5504, 0.7555], ["Hf", 0.6803, 0.6795, 0.9418], ["O", 0.5905, 0.7533, 0.6891], ["O", 0.6482, 0.3818, 0.7947], ["O", 0.0838, 0.916, 0.6881], ["O", 0.1002, 0.2957, 0.7906], ["Hf", 0.4444, 0.9078, 0.8297], ["Hf", 0.1745, 0.4898, 0.9351], ["O", 0.3284, 0.5835, 0.6855], ["Hf", 0.2, 0.1998, 0.813], ["Hf", 0.2805, 0.686, 0.8791], ["Hf", 0.9369, 0.2307, 0.758], ["Ca", 0.8492, 0.5054, 0.661], ["O", 0.9904, 0.6549, 0.7596], ["O", 0.8339, 0.029, 0.7701], ["O", 0.3553, 0.6661, 0.6314], ["O", 0.0242, 0.6306, 0.6932], ["Hf", 0.2597, 0.4662, 0.7657], ["Hf", 0.66, 0.1966, 0.7221], ["O", 0.2816, 0.8694, 0.7997], ["O", 0.7651, 0.4039, 0.728], ["O", 0.0346, 0.8451, 0.9077], ["O", 0.8457, 0.1742, 0.964], ["Hf", 0.63, 0.9345, 0.7615], ["O", 0.4137, 0.8844, 0.7535], ["O", 0.6449, 0.7887, 0.635], ["O", 0.9115, 0.3726, 0.7806], ["O", 0.6008, 0.9826, 0.7151], ["O", 0.9757, 0.043, 0.9082], ["O", 0.8496, 0.2172, 0.7214], ["O", 0.7473, 0.1136, 0.9119], ["O", 0.2638, 0.1247, 0.8466], ["Hf", 0.8381, 0.0219, 0.9397], ["O", 0.3229, 0.0024, 0.9162], ["O", 0.6608, 0.0532, 0.6225], ["O", 0.3016, 0.1475, 0.9613], ["O", 0.5667, 0.7448, 0.7434], ["O", 0.4768, 0.2034, 0.7421], ["Ca", 0.1128, 0.8814, 0.8312], ["O", 0.8401, 0.6736, 0.6362], ["Hf", 0.48, 0.6242, 0.6554], ["Hf", 0.3331, 0.8518, 0.9406], ["Ca", 0.4831, 0.2903, 0.9339], ["O", 0.156, 0.6685, 0.9143], ["O", 0.6399, 0.1268, 0.7636], ["Hf", 0.8283, 0.3126, 0.9342], ["O", 0.5255, 0.5067, 0.9579], ["O", 0.3324, 0.1719, 0.7862], ["O", 0.4113, 0.4526, 0.739], ["O", 0.0088, 0.4994, 0.6348], ["O", 0.9927, 0.4952, 0.9584], ["O", 0.2829, 0.8721, 0.8591], ["O", 0.2701, 0.6274, 0.7396], ["Ca", 0.8158, 0.918, 0.8177], ["Hf", 0.1541, 0.0343, 0.9313], ["O", 0.1911, 0.5723, 0.7913], ["Hf", 0.3714, 0.0886, 0.8771], ["Hf", 0.4899, 0.3705, 0.7702], ["O", 0.7742, 0.6593, 0.9078], ["O", 0.3725, 0.4206, 0.7948], ["O", 0.2939, 0.1884, 0.68]]}, "definitions": "The barrier for holes is the channel's valence edge less the insulator's, and that for electrons is the insulator's conduction edge less the channel's. By our own rule, the glass's valence edge passes over one filled level for every 20 anions, which in oxides usually puts it 0.2 to 0.7 eV under the highest, and with nitrogen can put it further. Its conduction edge passes over up to as many empty levels that are spread over fewer than ten atoms.", "run_times": ["r²SCAN and HSE06 on the channel's crystal (4 atoms): 11 s on 16 vCPUs (Intel Xeon).", "melt, quench and vibrations of the glass with PET-MAD, 6 runs (100 atoms): 1,491 to 6,026 s each on 4 vCPUs (AMD EPYC).", "r²SCAN relaxation of the glass in the DFT code, 6 runs (100 atoms): 121 to 696 s each on 16 vCPUs (AMD EPYC).", "levels of the glass in the DFT code, once with HSE06 and twice with dielectric-dependent PBE0, 6 runs (100 atoms): 595 to 1,280 s each on 16 vCPUs (AMD EPYC, Intel Xeon).", "melt and quench of the insulator on the channel with PET-MAD, 10 runs (285 atoms): 694 to 2,800 s each on 16 vCPUs (AMD EPYC, Intel Xeon).", "r²SCAN relaxation of the stack in the DFT code, 10 runs (375 atoms): 449 to 1,456 s each on 16 vCPUs (AMD EPYC, Intel Xeon)."]}